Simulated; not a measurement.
{"formula": "Ti6AuIn", "space_group": "Pm-3", "property": "relaxed structure and formation energy", "method": {"name": "r²SCAN", "program": "our DFT code", "known_error": "On alloys and other crystals with few anions or none in our tests, it missed measured formation enthalpies by 0.05 eV per atom and volumes by 1.5% on average. Its competing phases and elements may have used one too. Put on one zero, their energies agreed within 0.13 meV per atom in nine of ten, but about one magnetic run in fifty ended in another state."}, "notes": ["A learned potential took the relaxation's first steps, and DFT finished it. No distortion of lower symmetry was looked for, except any that an order of spins or orbitals brings, so the crystal may be unstable against one.", "The values with spin–orbit coupling rest on a further run, with no atom moved and the spins started along c. All the others leave it out. In our tests on six compounds, our DFT code and VASP differed by 0.01 eV per atom on average in the coupling's effect on the formation energy.", "The hull is built from a list of measured and predicted phases of these elements, in the same method. Most of those were relaxed by a learned potential and then loosely by DFT, which in a few left the potential's cell as it was.", "In our tests the cohesive energies of 22 transition metals missed by 0.4 eV per atom on average, and a compound carries its elements' errors in proportion.", "The states at the Fermi level are averaged over about 0.1 eV.", "The formation energy is relative to ω-Ti (lower in r²SCAN than its usual form), fcc Au and tetragonal In.", "Our list of phases has no other structure of this formula, so none was compared."], "caution": "Some of these results are doubtful; see the notes after them.", "values": {"formation_energy_eV_per_atom": -0.277, "energy_above_hull_meV_per_atom": 14, "cohesive_energy_eV_per_atom": 4.52, "band_gap_eV": 0.0, "states_at_fermi_level_per_eV_per_atom": 0.93, "unenhanced_sommerfeld_coefficient_mJ_per_K2_per_mol_of_atoms": 2.2, "density_g_per_cm3": 7.24, "volume_Å3_per_atom": 17.17, "magnetic_order": "antiferromagnetic", "kind_of_order_is_decided_in_this_method": true, "net_moment_μB_per_formula_unit": 0.0, "formation_energy_with_spin_orbit_eV_per_atom": -0.296, "band_gap_with_spin_orbit_eV": 0.0, "states_at_fermi_level_with_spin_orbit_per_eV_per_atom": 0.94, "dimensions_of_bonding": 3, "is_polar": false, "nearest_neighbours_Å": {"Ti–Ti": 2.52, "Ti–Au": 2.87, "Ti–In": 2.9}, "neighbours": {"Ti": "10 Ti (1 at 2.52, 1 at 2.64 and 8 at 3.16 Å), 2 Au at 2.87 Å and 2 In at 2.90 Å", "Au": "12 Ti at 2.87 Å [icosahedron]", "In": "12 Ti at 2.90 Å [icosahedron]"}, "lowest_mixture_of_other_formulas": [{"formula": "Ti3Au", "space_group": "Pm-3n", "share_of_atoms": 0.5, "formation_energy_eV_per_atom": -0.387, "structure_is_from": "the Materials Project"}, {"formula": "Ti3In", "space_group": "Pm-3m", "share_of_atoms": 0.5, "formation_energy_eV_per_atom": -0.194, "structure_is_from": "the Materials Project"}], "energy_above_that_mixture_meV_per_atom": 14}, "structure": {"cell": {"a": 5.16}, "sites": [["Ti", "6f", 0.2437, 0, 0.5], ["Au", "1a", 0, 0, 0], ["In", "1b", 0.5, 0.5, 0.5]], "relaxed_in": "r²SCAN", "before_relaxation": {"source": "a calculated one from the Open Quantum Materials Database", "space_group": "Pm-3", "cell": {"a": 5.151}, "sites": [["Ti", "6f", 0.2443, 0, 0.5], ["Au", "1a", 0, 0, 0], ["In", "1b", 0.5, 0.5, 0.5]]}}, "notes_on_the_results": {"notes": ["The relaxed crystal is itself among the listed phases, one from OQMD.", "DFT often gives a metal weak moments that the real one lacks, so this one's may not be real.", "In its magnetic order, a distortion strains the crystal by up to 0.3%, which is averaged out in the structure that is given."]}, "run_times": {"relaxation_and_ground_state": ["The learned potential PET-MAD, first guess at the structure, which DFT may not use (8 atoms): 14 s on 4 vCPUs (AMD EPYC).", "Our DFT code, r²SCAN single point, 11 runs (8 atoms): from 7 s (250 k-points, light settings) to 42 s (250 k-points, spin-polarised, light settings) on 4 vCPUs (AMD EPYC), summing to 4.4 min.", "Our DFT code, r²SCAN single point, 6 runs (16 atoms, spin-polarised): from 14 s (128 k-points, light settings) to 62 s (432 k-points) on 16 vCPUs (AMD EPYC), summing to 3.1 min.", "Our DFT code, r²SCAN relaxation, 3 runs (spin-polarised, 5 steps): from 11 s (8 atoms, 250 k-points) to 37 s (16 atoms, 144 k-points) on 16 vCPUs (AMD EPYC), summing to 75 s.", "Our DFT code, r²SCAN single point with band energies (16 atoms, 432 k-points, bands at 154 k-points, spin-polarised): 69 s on 16 vCPUs (AMD EPYC).", "Our DFT code, r²SCAN single point with density of states (16 atoms, 64 k-points, 512-point k-mesh for the density of states, spin-polarised): 24 s on 16 vCPUs (AMD EPYC).", "Our DFT code, r²SCAN+SOC single point with density of states (16 atoms, 64 k-points, 512-point k-mesh for the density of states): 5.4 min on 16 vCPUs (AMD EPYC).", "Together these used 3.3 vCPU-hours."]}}